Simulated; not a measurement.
{"material": "amorphous Al₀.₅Hf₀.₅O₁.₂₇N₀.₃₂ on GaN", "family": "amorphous insulators on GaN and silicon carbide", "design": {"channel": "GaN", "host": "Al", "guest": "Hf", "share": 0.5, "nitrogen": 0.2}, "what": "one periodic stack of amorphous Al₀.₅Hf₀.₅O₁.₂₇N₀.₃₂ and GaN(0001), with two interfaces", "formula": "Al23Ga120Hf23H18N137O64", "method": "Quenched from the melt with the learned potential PET-MAD, and partly relaxed in r²SCAN with the channel's inner planes held. The barriers use this stack's line-up, HSE06 edges for the channel, and dielectric-dependent PBE0 edges for the vibrating glass. The channel is two mirrored halves, whose backs are capped with hydrogen and face each other across a gap.", "check_against_measurements": {"summary": "Barriers for holes were compared with 18 photoemission values from three groups, mostly of simple oxides on GaN. A change of insulator within one group's values was 0.63 eV off, against 1.03 eV for predicting no change, but among the metal oxides alone it was hardly better than predicting no change. Barriers for electrons failed the same check (1.6 eV off, no better than no change), and oxynitrides, the interface's own dipole and the other properties are unchecked.", "properties": {"barrier for holes": {"bar": "missed, with an error in a change of 0.63 eV, where 0.5 was allowed and predicting no change gives 1.03", "least_change_taken_as_resolved": "0.65 eV"}}, "failed": {"barrier for electrons": "an error in a change of 1.63 eV, against a bar of 0.50 and 1.60 for predicting no change"}}, "known_limit": "Against 12 measured cases on GaN and SiC, ten of this method's conduction edges were within about 0.8 eV, as often high as low. MgO's was about 3 eV too low, and that of an oxide of Al and Ti 1.5 eV too high. So a change in the barrier for electrons between insulators was no better than predicting none.", "caveats": ["By our own rule, a cell is partly crystallised if its cations' strongest Bragg peak is over half a perfect crystal's. Glassy ones have 0.15 to 0.4 of it, and some lie between.", "The hybrid's gaps of these glasses can miss those of real films by about 2 eV either way. Silica's is 9.9 eV against a measured 8.9 (Afanas'ev and Stesmans, 2000), and MgO's barriers on GaN are 2.3 eV for holes and 0.1 for electrons, against a measured 1.2 and 2.8 (Supardan and colleagues, 2019)."], "against_photoemission": "This very pair wasn't compared. In the check's Al₂O₃ on GaN, the insulator's conduction edge over the channel's valence edge is 0.13 eV above the median of 3 series of measurements (whose values span 0.8 eV), and the barrier for holes is within 0.1 eV of the median of 2 series of measurements (whose values span 0.8 eV). In the check's Al₀.₆₄Ti₀.₃₆O₁.₆₈ on GaN, the insulator's conduction edge over the channel's valence edge is 1.55 eV above one group's measured value, and the barrier for holes is 0.66 eV above one group's measured value. In the check's HfO₂ on GaN, the barrier for holes is 0.31 eV above the median of 2 series of measurements (whose values span 1.3 eV). Nitrogen moves the valence edge, and this design may miss by another amount.", "quench_ps": 13.8, "partly_crystallised": false, "strongest_bragg_peak_of_the_cations": 0.332, "barriers_ev": {"electrons": 1.446, "holes": 0.91}, "r2scan_gap_at_one_k_point_ev": 2.352, "largest_force_left_ev_angstrom": 0.089, "structure_from_learned_potential": {"lattice_angstrom": [[9.567, 5.524, 0.0], [-9.567, 5.524, 0.0], [0.0, 0.0, 44.448]], "sites_fractional": [["Ga", 0.9957, 0.4978, 0.6301], ["Ga", 0.1615, 0.8301, 0.6312], ["Ga", 0.9958, 0.9958, 0.6308], ["Ga", 0.1597, 0.3288, 0.6307], ["Ga", 0.3284, 0.6649, 0.6332], ["Ga", 0.3292, 0.1645, 0.6305], ["Ga", 0.4945, 0.497, 0.6308], ["Ga", 0.6566, 0.8253, 0.6336], ["Ga", 0.4962, 0.0044, 0.6308], ["Ga", 0.6623, 0.3311, 0.6322], ["Ga", 0.8283, 0.6623, 0.6294], ["Ga", 0.8246, 0.1651, 0.6317], ["N", 0.1637, 0.6638, 0.6167], ["N", 0.3274, 0.9977, 0.6161], ["N", 0.1617, 0.1643, 0.6168], ["N", 0.3277, 0.4971, 0.6176], ["N", 0.4953, 0.8337, 0.6185], ["N", 0.497, 0.3321, 0.617], ["N", 0.6598, 0.6639, 0.6166], ["N", 0.8253, 0.9952, 0.6192], ["N", 0.6624, 0.1675, 0.616], ["N", 0.8281, 0.4947, 0.6161], ["N", 0.9952, 0.8307, 0.6158], ["N", 0.995, 0.3293, 0.6169], ["Ga", 0.1667, 0.6666, 0.573], ["Ga", 0.3325, 0.9995, 0.5726], ["Ga", 0.1662, 0.1664, 0.5727], ["Ga", 0.3327, 0.5, 0.5731], ["Ga", 0.4995, 0.8334, 0.5737], ["Ga", 0.5003, 0.3333, 0.5729], ["Ga", 0.6658, 0.6667, 0.5728], ["Ga", 0.8318, 0.9991, 0.5737], ["Ga", 0.6662, 0.1672, 0.5726], ["Ga", 0.8324, 0.4989, 0.5725], ["Ga", 0.0, 0.8332, 0.5724], ["Ga", 0.9994, 0.3328, 0.5728], ["N", 0.0, 0.5, 0.5584], ["N", 0.1667, 0.8333, 0.5584], ["N", 0.0, 0.0, 0.5584], ["N", 0.1667, 0.3333, 0.5584], ["N", 0.3333, 0.6667, 0.5584], ["N", 0.3333, 0.1667, 0.5584], ["N", 0.5, 0.5, 0.5584], ["N", 0.6667, 0.8333, 0.5584], ["N", 0.5, 0.0, 0.5584], ["N", 0.6667, 0.3333, 0.5584], ["N", 0.8333, 0.6667, 0.5584], ["N", 0.8333, 0.1667, 0.5584], ["Ga", 0.0, 0.5, 0.5144], ["Ga", 0.1667, 0.8333, 0.5144], ["Ga", 0.0, 0.0, 0.5144], ["Ga", 0.1667, 0.3333, 0.5144], ["Ga", 0.3333, 0.6667, 0.5144], ["Ga", 0.3333, 0.1667, 0.5144], ["Ga", 0.5, 0.5, 0.5144], ["Ga", 0.6667, 0.8333, 0.5144], ["Ga", 0.5, 0.0, 0.5144], ["Ga", 0.6667, 0.3333, 0.5144], ["Ga", 0.8333, 0.6667, 0.5144], ["Ga", 0.8333, 0.1667, 0.5144], ["N", 0.1667, 0.6667, 0.5], ["N", 0.3333, 1.0, 0.5], ["N", 0.1667, 0.1667, 0.5], ["N", 0.3333, 0.5, 0.5], ["N", 0.5, 0.8333, 0.5], ["N", 0.5, 0.3333, 0.5], ["N", 0.6667, 0.6667, 0.5], ["N", 0.8333, 1.0, 0.5], ["N", 0.6667, 0.1667, 0.5], ["N", 0.8333, 0.5, 0.5], ["N", 0.0, 0.8333, 0.5], ["N", 1.0, 0.3333, 0.5], ["Ga", 0.1667, 0.6667, 0.456], ["Ga", 0.3333, 1.0, 0.456], ["Ga", 0.1667, 0.1667, 0.456], ["Ga", 0.3333, 0.5, 0.456], ["Ga", 0.5, 0.8333, 0.456], ["Ga", 0.5, 0.3333, 0.456], ["Ga", 0.6667, 0.6667, 0.456], ["Ga", 0.8333, 1.0, 0.456], ["Ga", 0.6667, 0.1667, 0.456], ["Ga", 0.8333, 0.5, 0.456], ["Ga", 0.0, 0.8333, 0.456], ["Ga", 1.0, 0.3333, 0.456], ["N", 0.0, 0.5, 0.4416], ["N", 0.1667, 0.8333, 0.4416], ["N", 0.0, 0.0, 0.4416], ["N", 0.1667, 0.3333, 0.4416], ["N", 0.3333, 0.6667, 0.4416], ["N", 0.3333, 0.1667, 0.4416], ["N", 0.5, 0.5, 0.4416], ["N", 0.6667, 0.8333, 0.4416], ["N", 0.5, 0.0, 0.4416], ["N", 0.6667, 0.3333, 0.4416], ["N", 0.8333, 0.6667, 0.4416], ["N", 0.8333, 0.1667, 0.4416], ["Ga", 0.0, 0.5, 0.3975], ["Ga", 0.1667, 0.8333, 0.3975], ["Ga", 0.0, 0.0, 0.3975], ["Ga", 0.1667, 0.3333, 0.3975], ["Ga", 0.3333, 0.6667, 0.3975], ["Ga", 0.3333, 0.1667, 0.3975], ["Ga", 0.5, 0.5, 0.3975], ["Ga", 0.6667, 0.8333, 0.3975], ["Ga", 0.5, 0.0, 0.3975], ["Ga", 0.6667, 0.3333, 0.3975], ["Ga", 0.8333, 0.6667, 0.3975], ["Ga", 0.8333, 0.1667, 0.3975], ["N", 0.1667, 0.6667, 0.3831], ["N", 0.3333, 1.0, 0.3831], ["N", 0.1667, 0.1667, 0.3831], ["N", 0.3333, 0.5, 0.3831], ["N", 0.5, 0.8333, 0.3831], ["N", 0.5, 0.3333, 0.3831], ["N", 0.6667, 0.6667, 0.3831], ["N", 0.8333, 1.0, 0.3831], ["N", 0.6667, 0.1667, 0.3831], ["N", 0.8333, 0.5, 0.3831], ["N", 0.0, 0.8333, 0.3831], ["N", 1.0, 0.3333, 0.3831], ["H", 0.3333, 1.0, 0.3602], ["H", 0.1667, 0.1667, 0.3602], ["H", 0.3333, 0.5, 0.3602], ["H", 0.5, 0.8333, 0.3602], ["H", 0.6667, 0.6667, 0.3602], ["H", 0.6667, 0.1667, 0.3602], ["H", 0.8333, 0.5, 0.3602], ["H", 0.0, 0.8333, 0.3602], ["H", 1.0, 0.3333, 0.3602], ["Ga", 0.0066, 0.5011, 0.9958], ["Ga", 0.1663, 0.837, 0.0011], ["Ga", 0.0031, 0.008, 0.0008], ["Ga", 0.1719, 0.3367, 0.005], ["Ga", 0.3378, 0.6754, 0.9977], ["Ga", 0.3388, 0.1743, 0.0006], ["Ga", 0.5044, 0.5029, 0.0018], ["Ga", 0.6719, 0.8386, 0.002], ["Ga", 0.505, 0.0038, 0.0], ["Ga", 0.6702, 0.3375, 0.9977], ["Ga", 0.839, 0.67, 0.9961], ["Ga", 0.8361, 0.1708, 0.9981], ["N", 0.1676, 0.6687, 0.0129], ["N", 0.3353, 0.0028, 0.0143], ["N", 0.1717, 0.1685, 0.0168], ["N", 0.3403, 0.51, 0.0143], ["N", 0.5034, 0.8364, 0.0144], ["N", 0.5077, 0.3382, 0.015], ["N", 0.6738, 0.6706, 0.0139], ["N", 0.8352, 0.0063, 0.0152], ["N", 0.6714, 0.1738, 0.0136], ["N", 0.839, 0.5033, 0.0112], ["N", 0.9985, 0.8353, 0.0141], ["N", 0.0009, 0.3368, 0.0146], ["Ga", 0.1664, 0.666, 0.0575], ["Ga", 0.3336, 0.0003, 0.0583], ["Ga", 0.1673, 0.1659, 0.0595], ["Ga", 0.3351, 0.5026, 0.0586], ["Ga", 0.4999, 0.8335, 0.0583], ["Ga", 0.5014, 0.3334, 0.0587], ["Ga", 0.6688, 0.6675, 0.0581], ["Ga", 0.8339, 0.0016, 0.0587], ["Ga", 0.6678, 0.1682, 0.0578], ["Ga", 0.8344, 0.5006, 0.0567], ["Ga", 0.9991, 0.833, 0.0581], ["Ga", 0.9985, 0.3337, 0.0583], ["N", 0.0, 0.5, 0.0728], ["N", 0.1667, 0.8333, 0.0728], ["N", 0.0, 0.0, 0.0728], ["N", 0.1667, 0.3333, 0.0728], ["N", 0.3333, 0.6667, 0.0728], ["N", 0.3333, 0.1667, 0.0728], ["N", 0.5, 0.5, 0.0728], ["N", 0.6667, 0.8333, 0.0728], ["N", 0.5, 0.0, 0.0728], ["N", 0.6667, 0.3333, 0.0728], ["N", 0.8333, 0.6667, 0.0728], ["N", 0.8333, 0.1667, 0.0728], ["Ga", 0.0, 0.5, 0.1169], ["Ga", 0.1667, 0.8333, 0.1169], ["Ga", 0.0, 0.0, 0.1169], ["Ga", 0.1667, 0.3333, 0.1169], ["Ga", 0.3333, 0.6667, 0.1169], ["Ga", 0.3333, 0.1667, 0.1169], ["Ga", 0.5, 0.5, 0.1169], ["Ga", 0.6667, 0.8333, 0.1169], ["Ga", 0.5, 0.0, 0.1169], ["Ga", 0.6667, 0.3333, 0.1169], ["Ga", 0.8333, 0.6667, 0.1169], ["Ga", 0.8333, 0.1667, 0.1169], ["N", 0.1667, 0.6667, 0.1313], ["N", 0.3333, 1.0, 0.1313], ["N", 0.1667, 0.1667, 0.1313], ["N", 0.3333, 0.5, 0.1313], ["N", 0.5, 0.8333, 0.1313], ["N", 0.5, 0.3333, 0.1313], ["N", 0.6667, 0.6667, 0.1313], ["N", 0.8333, 1.0, 0.1313], ["N", 0.6667, 0.1667, 0.1313], ["N", 0.8333, 0.5, 0.1313], ["N", 0.0, 0.8333, 0.1313], ["N", 1.0, 0.3333, 0.1313], ["Ga", 0.1667, 0.6667, 0.1753], ["Ga", 0.3333, 1.0, 0.1753], ["Ga", 0.1667, 0.1667, 0.1753], ["Ga", 0.3333, 0.5, 0.1753], ["Ga", 0.5, 0.8333, 0.1753], ["Ga", 0.5, 0.3333, 0.1753], ["Ga", 0.6667, 0.6667, 0.1753], ["Ga", 0.8333, 1.0, 0.1753], ["Ga", 0.6667, 0.1667, 0.1753], ["Ga", 0.8333, 0.5, 0.1753], ["Ga", 0.0, 0.8333, 0.1753], ["Ga", 1.0, 0.3333, 0.1753], ["N", 0.0, 0.5, 0.1897], ["N", 0.1667, 0.8333, 0.1897], ["N", 0.0, 0.0, 0.1897], ["N", 0.1667, 0.3333, 0.1897], ["N", 0.3333, 0.6667, 0.1897], ["N", 0.3333, 0.1667, 0.1897], ["N", 0.5, 0.5, 0.1897], ["N", 0.6667, 0.8333, 0.1897], ["N", 0.5, 0.0, 0.1897], ["N", 0.6667, 0.3333, 0.1897], ["N", 0.8333, 0.6667, 0.1897], ["N", 0.8333, 0.1667, 0.1897], ["Ga", 0.0, 0.5, 0.2337], ["Ga", 0.1667, 0.8333, 0.2337], ["Ga", 0.0, 0.0, 0.2337], ["Ga", 0.1667, 0.3333, 0.2337], ["Ga", 0.3333, 0.6667, 0.2337], ["Ga", 0.3333, 0.1667, 0.2337], ["Ga", 0.5, 0.5, 0.2337], ["Ga", 0.6667, 0.8333, 0.2337], ["Ga", 0.5, 0.0, 0.2337], ["Ga", 0.6667, 0.3333, 0.2337], ["Ga", 0.8333, 0.6667, 0.2337], ["Ga", 0.8333, 0.1667, 0.2337], ["N", 0.1667, 0.6667, 0.2481], ["N", 0.3333, 1.0, 0.2481], ["N", 0.1667, 0.1667, 0.2481], ["N", 0.3333, 0.5, 0.2481], ["N", 0.5, 0.8333, 0.2481], ["N", 0.5, 0.3333, 0.2481], ["N", 0.6667, 0.6667, 0.2481], ["N", 0.8333, 1.0, 0.2481], ["N", 0.6667, 0.1667, 0.2481], ["N", 0.8333, 0.5, 0.2481], ["N", 0.0, 0.8333, 0.2481], ["N", 1.0, 0.3333, 0.2481], ["H", 0.3333, 1.0, 0.2711], ["H", 0.1667, 0.1667, 0.2711], ["H", 0.3333, 0.5, 0.2711], ["H", 0.5, 0.8333, 0.2711], ["H", 0.6667, 0.6667, 0.2711], ["H", 0.6667, 0.1667, 0.2711], ["H", 0.8333, 0.5, 0.2711], ["H", 0.0, 0.8333, 0.2711], ["H", 1.0, 0.3333, 0.2711], ["Hf", 0.7869, 0.2521, 0.8511], ["O", 0.841, 0.8528, 0.8497], ["O", 0.6403, 0.6781, 0.773], ["Al", 0.666, 0.67, 0.944], ["O", 0.3752, 0.6093, 0.8025], ["O", 0.6482, 0.1533, 0.755], ["O", 0.8123, 0.1962, 0.672], ["O", 0.5003, 0.0495, 0.6711], ["O", 0.448, 0.2577, 0.8436], ["Hf", 0.1795, 0.6866, 0.7003], ["O", 0.9011, 0.1763, 0.8748], ["O", 0.7786, 0.0991, 0.8256], ["Hf", 0.3977, 0.0749, 0.8172], ["Hf", 0.7934, 0.8482, 0.802], ["Hf", 0.3204, 0.1598, 0.7542], ["Hf", 0.1705, 0.7778, 0.8696], ["O", 0.1539, 0.8532, 0.9583], ["N", 0.3668, 0.8733, 0.713], ["N", 0.4648, 0.3752, 0.899], ["Al", 0.0901, 0.2681, 0.8758], ["Al", 0.8042, 0.972, 0.728], ["Hf", 0.6401, 0.0215, 0.7921], ["Hf", 0.1296, 0.1494, 0.7029], ["O", 0.7292, 0.4148, 0.8426], ["O", 0.2872, 0.5711, 0.9095], ["O", 0.781, 0.3242, 0.8983], ["Hf", 0.3127, 0.4901, 0.7016], ["O", 0.4798, 0.8467, 0.7681], ["O", 0.1175, 0.4524, 0.7173], ["O", 0.5384, 0.5071, 0.9602], ["O", 0.9598, 0.4065, 0.8366], ["O", 0.2573, 0.1444, 0.8035], ["N", 0.8186, 0.6491, 0.6714], ["Al", 0.1712, 0.1823, 0.9434], ["O", 0.131, 0.1533, 0.7505], ["O", 0.4597, 0.9337, 0.8229], ["N", 0.2365, 0.9783, 0.8491], ["Hf", 0.4796, 0.7968, 0.9171], ["O", 0.9803, 0.6948, 0.8457], ["Al", 0.6665, 0.6495, 0.6907], ["O", 0.2073, 0.3405, 0.797], ["N", 0.0199, 0.4875, 0.9518], ["O", 0.0117, 0.9922, 0.6728], ["N", 0.5097, 0.0188, 0.9582], ["N", 0.1642, 0.834, 0.6735], ["O", 0.0229, 0.8223, 0.8925], ["O", 0.8645, 0.7067, 0.7936], ["Al", 0.4386, 0.7649, 0.8321], ["O", 0.4777, 0.1866, 0.7188], ["Hf", 0.3948, 0.3711, 0.8133], ["Al", 0.4923, 0.8064, 0.7007], ["Al", 0.4886, 0.6918, 0.7702], ["N", 0.8374, 0.673, 0.9504], ["O", 0.6525, 0.9681, 0.7127], ["N", 0.9525, 0.6332, 0.7224], ["O", 0.1664, 0.3241, 0.9644], ["O", 0.7875, 0.9827, 0.7683], ["Hf", 0.648, 0.1525, 0.7066], ["O", 0.6133, 0.8299, 0.814], ["O", 0.6647, 0.345, 0.9516], ["N", 0.3263, 0.6519, 0.6761], ["Hf", 0.6587, 0.153, 0.9285], ["Hf", 0.3428, 0.1606, 0.8833], ["O", 0.8691, 0.9322, 0.9085], ["O", 0.1963, 0.0118, 0.7175], ["Al", 0.1211, 0.0423, 0.8298], ["O", 0.0812, 0.1093, 0.8622], ["O", 0.3337, 0.319, 0.7173], ["Al", 0.0514, 0.1954, 0.7802], ["Hf", 0.9792, 0.8094, 0.6956], ["Al", 0.6367, 0.2881, 0.7756], ["Hf", 0.4057, 0.5307, 0.8824], ["O", 0.1917, 0.0628, 0.915], ["N", 0.8418, 0.1724, 0.9541], ["O", 0.6167, 0.7723, 0.6751], ["O", 0.6885, 0.8355, 0.9594], ["O", 0.0998, 0.2606, 0.9149], ["N", 0.0001, 0.0273, 0.9588], ["Hf", 0.8897, 0.5485, 0.8152], ["Al", 0.4997, 0.3491, 0.94], ["O", 0.2978, 0.821, 0.9085], ["O", 0.1394, 0.3153, 0.6742], ["O", 0.9911, 0.0327, 0.8041], ["N", 0.817, 0.8072, 0.7227], ["O", 0.8394, 0.3474, 0.7169], ["Hf", 0.3418, 0.0072, 0.9391], ["Al", 0.0231, 0.3184, 0.9448], ["O", 0.6399, 0.5048, 0.7181], ["O", 0.3329, 0.9923, 0.7729], ["O", 0.4894, 0.4883, 0.6744], ["O", 0.6589, 0.3472, 0.6757], ["Al", 0.875, 0.7327, 0.8702], ["N", 0.3456, 0.1962, 0.9581], ["Hf", 0.8645, 0.5079, 0.9226], ["O", 0.6611, 0.9829, 0.9119], ["Al", 0.3301, 0.0039, 0.6917], ["O", 0.5668, 0.6731, 0.9138], ["O", 0.9841, 0.4905, 0.6722], ["O", 0.2415, 0.6814, 0.8414], ["Al", 0.4911, 0.3331, 0.6953], ["O", 0.4488, 0.6494, 0.729], ["O", 0.0585, 0.574, 0.7938], ["Al", 0.966, 0.3129, 0.6939], ["Hf", 0.7771, 0.6329, 0.75], ["Hf", 0.0025, 0.8706, 0.9345], ["O", 0.5314, 0.5199, 0.8447], ["O", 0.99, 0.3162, 0.7739], ["Al", 0.1847, 0.6263, 0.9298], ["O", 0.9443, 0.1415, 0.7141], ["N", 0.2318, 0.4082, 0.8549], ["O", 0.7585, 0.5753, 0.8888], ["O", 0.3358, 0.1727, 0.6722], ["Al", 0.8921, 0.0078, 0.8726], ["Al", 0.8222, 0.0003, 0.9406], ["Al", 0.8329, 0.4933, 0.6918], ["O", 0.0498, 0.6083, 0.9014], ["Al", 0.3342, 0.8491, 0.7531], ["O", 0.192, 0.6748, 0.7471], ["Al", 0.6079, 0.4374, 0.8669], ["Hf", 0.9979, 0.4819, 0.7525], ["N", 0.4745, 0.1174, 0.9035], ["Hf", 0.1648, 0.4849, 0.8186], ["O", 0.7961, 0.4521, 0.7723], ["O", 0.6202, 0.1923, 0.8102], ["O", 0.4746, 0.7433, 0.8703], ["O", 0.3375, 0.7079, 0.9565], ["N", 0.4872, 0.3187, 0.7786]]}, "structure_after_r2scan": {"lattice_angstrom": [[9.567, 5.524, 0.0], [-9.567, 5.524, 0.0], [0.0, 0.0, 44.448]], "sites_fractional": [["Ga", 0.9977, 0.4971, 0.6301], ["Ga", 0.1635, 0.8299, 0.6315], ["Ga", 0.9979, 0.9956, 0.631], ["Ga", 0.1617, 0.3284, 0.6308], ["Ga", 0.3303, 0.6643, 0.6334], ["Ga", 0.3313, 0.1642, 0.6308], ["Ga", 0.4963, 0.4964, 0.6309], ["Ga", 0.6585, 0.8244, 0.6336], ["Ga", 0.4983, 0.0045, 0.6308], ["Ga", 0.6646, 0.3309, 0.6324], ["Ga", 0.8299, 0.6615, 0.6296], ["Ga", 0.8267, 0.1651, 0.6316], ["N", 0.1655, 0.6634, 0.6168], ["N", 0.3294, 0.9978, 0.6162], ["N", 0.1637, 0.1639, 0.6169], ["N", 0.3295, 0.4965, 0.6176], ["N", 0.4974, 0.8335, 0.6185], ["N", 0.4991, 0.3318, 0.6172], ["N", 0.6613, 0.6632, 0.6166], ["N", 0.8273, 0.9949, 0.6193], ["N", 0.6646, 0.1677, 0.6161], ["N", 0.83, 0.4942, 0.6161], ["N", 0.9969, 0.8305, 0.616], ["N", 0.9971, 0.329, 0.6168], ["Ga", 0.1669, 0.6666, 0.5731], ["Ga", 0.3327, 0.9995, 0.5728], ["Ga", 0.1664, 0.1664, 0.5729], ["Ga", 0.3328, 0.4999, 0.5733], ["Ga", 0.4997, 0.8334, 0.5738], ["Ga", 0.5005, 0.3333, 0.5731], ["Ga", 0.6659, 0.6667, 0.5728], ["Ga", 0.832, 0.999, 0.5739], ["Ga", 0.6664, 0.1674, 0.5727], ["Ga", 0.8326, 0.4988, 0.5726], ["Ga", 0.0001, 0.8331, 0.5726], ["Ga", 0.9996, 0.3328, 0.5729], ["N", 0.0, 0.5, 0.5584], ["N", 0.1667, 0.8333, 0.5584], ["N", 0.0, 0.0, 0.5584], ["N", 0.1667, 0.3333, 0.5584], ["N", 0.3333, 0.6667, 0.5584], ["N", 0.3333, 0.1667, 0.5584], ["N", 0.5, 0.5, 0.5584], ["N", 0.6667, 0.8333, 0.5584], ["N", 0.5, 0.0, 0.5584], ["N", 0.6667, 0.3333, 0.5584], ["N", 0.8333, 0.6667, 0.5584], ["N", 0.8333, 0.1667, 0.5584], ["Ga", 0.0, 0.5, 0.5144], ["Ga", 0.1667, 0.8333, 0.5144], ["Ga", 0.0, 0.0, 0.5144], ["Ga", 0.1667, 0.3333, 0.5144], ["Ga", 0.3333, 0.6667, 0.5144], ["Ga", 0.3333, 0.1667, 0.5144], ["Ga", 0.5, 0.5, 0.5144], ["Ga", 0.6667, 0.8333, 0.5144], ["Ga", 0.5, 0.0, 0.5144], ["Ga", 0.6667, 0.3333, 0.5144], ["Ga", 0.8333, 0.6667, 0.5144], ["Ga", 0.8333, 0.1667, 0.5144], ["N", 0.1667, 0.6667, 0.5], ["N", 0.3333, 1.0, 0.5], ["N", 0.1667, 0.1667, 0.5], ["N", 0.3333, 0.5, 0.5], ["N", 0.5, 0.8333, 0.5], ["N", 0.5, 0.3333, 0.5], ["N", 0.6667, 0.6667, 0.5], ["N", 0.8333, 1.0, 0.5], ["N", 0.6667, 0.1667, 0.5], ["N", 0.8333, 0.5, 0.5], ["N", 0.0, 0.8333, 0.5], ["N", 1.0, 0.3333, 0.5], ["Ga", 0.1667, 0.6667, 0.456], ["Ga", 0.3333, 1.0, 0.456], ["Ga", 0.1667, 0.1667, 0.456], ["Ga", 0.3333, 0.5, 0.456], ["Ga", 0.5, 0.8333, 0.456], ["Ga", 0.5, 0.3333, 0.456], ["Ga", 0.6667, 0.6667, 0.456], ["Ga", 0.8333, 1.0, 0.456], ["Ga", 0.6667, 0.1667, 0.456], ["Ga", 0.8333, 0.5, 0.456], ["Ga", 0.0, 0.8333, 0.456], ["Ga", 1.0, 0.3333, 0.456], ["N", 0.0, 0.5, 0.4416], ["N", 0.1667, 0.8333, 0.4416], ["N", 0.0, 0.0, 0.4416], ["N", 0.1667, 0.3333, 0.4416], ["N", 0.3333, 0.6667, 0.4416], ["N", 0.3333, 0.1667, 0.4416], ["N", 0.5, 0.5, 0.4416], ["N", 0.6667, 0.8333, 0.4416], ["N", 0.5, 0.0, 0.4416], ["N", 0.6667, 0.3333, 0.4416], ["N", 0.8333, 0.6667, 0.4416], ["N", 0.8333, 0.1667, 0.4416], ["Ga", 0.0, 0.5, 0.3975], ["Ga", 0.1667, 0.8333, 0.3975], ["Ga", 0.0, 0.0, 0.3975], ["Ga", 0.1667, 0.3333, 0.3975], ["Ga", 0.3333, 0.6667, 0.3975], ["Ga", 0.3333, 0.1667, 0.3975], ["Ga", 0.5, 0.5, 0.3975], ["Ga", 0.6667, 0.8333, 0.3975], ["Ga", 0.5, 0.0, 0.3975], ["Ga", 0.6667, 0.3333, 0.3975], ["Ga", 0.8333, 0.6667, 0.3975], ["Ga", 0.8333, 0.1667, 0.3975], ["N", 0.1667, 0.6667, 0.3831], ["N", 0.3333, 1.0, 0.3831], ["N", 0.1667, 0.1667, 0.3831], ["N", 0.3333, 0.5, 0.3831], ["N", 0.5, 0.8333, 0.3831], ["N", 0.5, 0.3333, 0.3831], ["N", 0.6667, 0.6667, 0.3831], ["N", 0.8333, 1.0, 0.3831], ["N", 0.6667, 0.1667, 0.3831], ["N", 0.8333, 0.5, 0.3831], ["N", 0.0, 0.8333, 0.3831], ["N", 1.0, 0.3333, 0.3831], ["H", 0.3333, 1.0, 0.3602], ["H", 0.1667, 0.1667, 0.3602], ["H", 0.3333, 0.5, 0.3602], ["H", 0.5, 0.8333, 0.3602], ["H", 0.6667, 0.6667, 0.3602], ["H", 0.6667, 0.1667, 0.3602], ["H", 0.8333, 0.5, 0.3602], ["H", 0.0, 0.8333, 0.3602], ["H", 1.0, 0.3333, 0.3602], ["Ga", 0.0066, 0.4993, 0.9958], ["Ga", 0.1653, 0.8353, 0.0013], ["Ga", 0.0024, 0.0069, 0.0007], ["Ga", 0.1714, 0.3352, 0.0049], ["Ga", 0.3373, 0.6743, 0.9977], ["Ga", 0.338, 0.1731, 0.0006], ["Ga", 0.5038, 0.5014, 0.0019], ["Ga", 0.6714, 0.8369, 0.002], ["Ga", 0.5047, 0.0032, 0.0001], ["Ga", 0.67, 0.3362, 0.9976], ["Ga", 0.8385, 0.668, 0.9961], ["Ga", 0.8358, 0.1692, 0.9979], ["N", 0.1676, 0.6677, 0.013], ["N", 0.3347, 0.0016, 0.0144], ["N", 0.1712, 0.1674, 0.0168], ["N", 0.3399, 0.5087, 0.0142], ["N", 0.5033, 0.8355, 0.0143], ["N", 0.5077, 0.337, 0.015], ["N", 0.6734, 0.6692, 0.014], ["N", 0.8345, 0.005, 0.0151], ["N", 0.6715, 0.173, 0.0136], ["N", 0.839, 0.5019, 0.0112], ["N", 0.9979, 0.8341, 0.0141], ["N", 0.0006, 0.3354, 0.0146], ["Ga", 0.1663, 0.6658, 0.0575], ["Ga", 0.3335, 0.0003, 0.0582], ["Ga", 0.1672, 0.1658, 0.0595], ["Ga", 0.335, 0.5025, 0.0585], ["Ga", 0.4999, 0.8334, 0.0582], ["Ga", 0.5015, 0.3333, 0.0586], ["Ga", 0.6688, 0.6673, 0.0582], ["Ga", 0.8338, 0.0016, 0.0586], ["Ga", 0.6679, 0.1682, 0.0577], ["Ga", 0.8344, 0.5004, 0.0567], ["Ga", 0.9988, 0.8329, 0.058], ["Ga", 0.9984, 0.3336, 0.0582], ["N", 0.0, 0.5, 0.0728], ["N", 0.1667, 0.8333, 0.0728], ["N", 0.0, 0.0, 0.0728], ["N", 0.1667, 0.3333, 0.0728], ["N", 0.3333, 0.6667, 0.0728], ["N", 0.3333, 0.1667, 0.0728], ["N", 0.5, 0.5, 0.0728], ["N", 0.6667, 0.8333, 0.0728], ["N", 0.5, 0.0, 0.0728], ["N", 0.6667, 0.3333, 0.0728], ["N", 0.8333, 0.6667, 0.0728], ["N", 0.8333, 0.1667, 0.0728], ["Ga", 0.0, 0.5, 0.1169], ["Ga", 0.1667, 0.8333, 0.1169], ["Ga", 0.0, 0.0, 0.1169], ["Ga", 0.1667, 0.3333, 0.1169], ["Ga", 0.3333, 0.6667, 0.1169], ["Ga", 0.3333, 0.1667, 0.1169], ["Ga", 0.5, 0.5, 0.1169], ["Ga", 0.6667, 0.8333, 0.1169], ["Ga", 0.5, 0.0, 0.1169], ["Ga", 0.6667, 0.3333, 0.1169], ["Ga", 0.8333, 0.6667, 0.1169], ["Ga", 0.8333, 0.1667, 0.1169], ["N", 0.1667, 0.6667, 0.1313], ["N", 0.3333, 1.0, 0.1313], ["N", 0.1667, 0.1667, 0.1313], ["N", 0.3333, 0.5, 0.1313], ["N", 0.5, 0.8333, 0.1313], ["N", 0.5, 0.3333, 0.1313], ["N", 0.6667, 0.6667, 0.1313], ["N", 0.8333, 1.0, 0.1313], ["N", 0.6667, 0.1667, 0.1313], ["N", 0.8333, 0.5, 0.1313], ["N", 0.0, 0.8333, 0.1313], ["N", 1.0, 0.3333, 0.1313], ["Ga", 0.1667, 0.6667, 0.1753], ["Ga", 0.3333, 1.0, 0.1753], ["Ga", 0.1667, 0.1667, 0.1753], ["Ga", 0.3333, 0.5, 0.1753], ["Ga", 0.5, 0.8333, 0.1753], ["Ga", 0.5, 0.3333, 0.1753], ["Ga", 0.6667, 0.6667, 0.1753], ["Ga", 0.8333, 1.0, 0.1753], ["Ga", 0.6667, 0.1667, 0.1753], ["Ga", 0.8333, 0.5, 0.1753], ["Ga", 0.0, 0.8333, 0.1753], ["Ga", 1.0, 0.3333, 0.1753], ["N", 0.0, 0.5, 0.1897], ["N", 0.1667, 0.8333, 0.1897], ["N", 0.0, 0.0, 0.1897], ["N", 0.1667, 0.3333, 0.1897], ["N", 0.3333, 0.6667, 0.1897], ["N", 0.3333, 0.1667, 0.1897], ["N", 0.5, 0.5, 0.1897], ["N", 0.6667, 0.8333, 0.1897], ["N", 0.5, 0.0, 0.1897], ["N", 0.6667, 0.3333, 0.1897], ["N", 0.8333, 0.6667, 0.1897], ["N", 0.8333, 0.1667, 0.1897], ["Ga", 0.0, 0.5, 0.2337], ["Ga", 0.1667, 0.8333, 0.2337], ["Ga", 0.0, 0.0, 0.2337], ["Ga", 0.1667, 0.3333, 0.2337], ["Ga", 0.3333, 0.6667, 0.2337], ["Ga", 0.3333, 0.1667, 0.2337], ["Ga", 0.5, 0.5, 0.2337], ["Ga", 0.6667, 0.8333, 0.2337], ["Ga", 0.5, 0.0, 0.2337], ["Ga", 0.6667, 0.3333, 0.2337], ["Ga", 0.8333, 0.6667, 0.2337], ["Ga", 0.8333, 0.1667, 0.2337], ["N", 0.1667, 0.6667, 0.2481], ["N", 0.3333, 1.0, 0.2481], ["N", 0.1667, 0.1667, 0.2481], ["N", 0.3333, 0.5, 0.2481], ["N", 0.5, 0.8333, 0.2481], ["N", 0.5, 0.3333, 0.2481], ["N", 0.6667, 0.6667, 0.2481], ["N", 0.8333, 1.0, 0.2481], ["N", 0.6667, 0.1667, 0.2481], ["N", 0.8333, 0.5, 0.2481], ["N", 0.0, 0.8333, 0.2481], ["N", 1.0, 0.3333, 0.2481], ["H", 0.3333, 1.0, 0.2711], ["H", 0.1667, 0.1667, 0.2711], ["H", 0.3333, 0.5, 0.2711], ["H", 0.5, 0.8333, 0.2711], ["H", 0.6667, 0.6667, 0.2711], ["H", 0.6667, 0.1667, 0.2711], ["H", 0.8333, 0.5, 0.2711], ["H", 0.0, 0.8333, 0.2711], ["H", 1.0, 0.3333, 0.2711], ["Hf", 0.791, 0.2486, 0.8505], ["O", 0.8448, 0.8483, 0.8493], ["O", 0.6438, 0.6754, 0.7728], ["Al", 0.6658, 0.6661, 0.9442], ["O", 0.3789, 0.6092, 0.8024], ["O", 0.653, 0.1509, 0.7551], ["O", 0.8172, 0.1956, 0.672], ["O", 0.5046, 0.0495, 0.671], ["O", 0.4548, 0.2543, 0.8443], ["Hf", 0.1859, 0.6876, 0.7005], ["O", 0.9026, 0.1733, 0.8752], ["O", 0.7846, 0.093, 0.8259], ["Hf", 0.4035, 0.0728, 0.8175], ["Hf", 0.7979, 0.8454, 0.8019], ["Hf", 0.3234, 0.1559, 0.7546], ["Hf", 0.1716, 0.7716, 0.8691], ["O", 0.1511, 0.8489, 0.9587], ["N", 0.3735, 0.8739, 0.7133], ["N", 0.4674, 0.3701, 0.8992], ["Al", 0.0921, 0.2631, 0.8756], ["Al", 0.809, 0.9702, 0.7281], ["Hf", 0.6463, 0.0195, 0.7923], ["Hf", 0.1354, 0.1481, 0.703], ["O", 0.7337, 0.4125, 0.8423], ["O", 0.289, 0.5655, 0.9093], ["O", 0.7777, 0.319, 0.8978], ["Hf", 0.3181, 0.4892, 0.7018], ["O", 0.4859, 0.846, 0.7682], ["O", 0.1222, 0.4503, 0.7174], ["O", 0.5377, 0.5038, 0.9605], ["O", 0.9637, 0.402, 0.8361], ["O", 0.2609, 0.1417, 0.8043], ["N", 0.8213, 0.6469, 0.6714], ["Al", 0.1705, 0.1785, 0.9432], ["O", 0.1338, 0.1483, 0.7506], ["O", 0.4657, 0.9322, 0.8234], ["N", 0.2395, 0.9741, 0.8492], ["Hf", 0.4788, 0.79, 0.9166], ["O", 0.9833, 0.6912, 0.8454], ["Al", 0.6705, 0.6487, 0.691], ["O", 0.2159, 0.3416, 0.7957], ["N", 0.0201, 0.4844, 0.9518], ["O", 0.0173, 0.9909, 0.6728], ["N", 0.5091, 0.0182, 0.9584], ["N", 0.1692, 0.8336, 0.6737], ["O", 0.0232, 0.8133, 0.8931], ["O", 0.8676, 0.703, 0.7933], ["Al", 0.442, 0.762, 0.832], ["O", 0.4832, 0.1863, 0.7188], ["Hf", 0.398, 0.3668, 0.8138], ["Al", 0.497, 0.8051, 0.701], ["Al", 0.4935, 0.6913, 0.7704], ["N", 0.8367, 0.6691, 0.9506], ["O", 0.6572, 0.9661, 0.7126], ["N", 0.9568, 0.6303, 0.7223], ["O", 0.1644, 0.3192, 0.9646], ["O", 0.792, 0.98, 0.7682], ["Hf", 0.6525, 0.1505, 0.7068], ["O", 0.6174, 0.8264, 0.8139], ["O", 0.6643, 0.3413, 0.9517], ["N", 0.3311, 0.6503, 0.6762], ["Hf", 0.6576, 0.1481, 0.9282], ["Hf", 0.3424, 0.1551, 0.8834], ["O", 0.87, 0.9288, 0.908], ["O", 0.2038, 0.0122, 0.7176], ["Al", 0.1237, 0.0374, 0.83], ["O", 0.0808, 0.103, 0.8622], ["O", 0.3382, 0.3182, 0.7175], ["Al", 0.0572, 0.1939, 0.7802], ["Hf", 0.9812, 0.8057, 0.6958], ["Al", 0.6422, 0.2849, 0.7758], ["Hf", 0.4083, 0.5252, 0.8822], ["O", 0.1913, 0.0578, 0.9152], ["N", 0.8412, 0.1691, 0.954], ["O", 0.6203, 0.7704, 0.6751], ["O", 0.6887, 0.8317, 0.9595], ["O", 0.1023, 0.2581, 0.9147], ["N", 0.9989, 0.0241, 0.9586], ["Hf", 0.8934, 0.5451, 0.8149], ["Al", 0.4991, 0.346, 0.9404], ["O", 0.2938, 0.8122, 0.9088], ["O", 0.1438, 0.3143, 0.6742], ["O", 0.9957, 0.0311, 0.8041], ["N", 0.82, 0.804, 0.7226], ["O", 0.8438, 0.3449, 0.7169], ["Hf", 0.3393, 0.0001, 0.9392], ["Al", 0.0231, 0.3149, 0.9444], ["O", 0.641, 0.5024, 0.7181], ["O", 0.3374, 0.9897, 0.7733], ["O", 0.4926, 0.4868, 0.6743], ["O", 0.6637, 0.3472, 0.6757], ["Al", 0.8779, 0.7282, 0.87], ["N", 0.3447, 0.193, 0.9582], ["Hf", 0.8644, 0.5031, 0.9217], ["O", 0.6608, 0.977, 0.9125], ["Al", 0.336, 0.004, 0.6919], ["O", 0.5668, 0.6678, 0.914], ["O", 0.9886, 0.4889, 0.6721], ["O", 0.2447, 0.6772, 0.841], ["Al", 0.496, 0.3328, 0.6956], ["O", 0.4531, 0.6488, 0.7291], ["O", 0.0627, 0.5713, 0.7938], ["Al", 0.9709, 0.3103, 0.6941], ["Hf", 0.7788, 0.6286, 0.7502], ["Hf", 0.0012, 0.8669, 0.9344], ["O", 0.534, 0.5153, 0.8447], ["O", 0.9959, 0.315, 0.7743], ["Al", 0.1848, 0.6206, 0.9292], ["O", 0.9491, 0.1399, 0.714], ["N", 0.2356, 0.4005, 0.8542], ["O", 0.7603, 0.5707, 0.8884], ["O", 0.3397, 0.1727, 0.6724], ["Al", 0.8925, 0.0038, 0.8719], ["Al", 0.8202, 0.9962, 0.94], ["Al", 0.8384, 0.4913, 0.6918], ["O", 0.0493, 0.5971, 0.9004], ["Al", 0.3401, 0.848, 0.7534], ["O", 0.1976, 0.6745, 0.7473], ["Al", 0.6097, 0.4304, 0.8666], ["Hf", 0.0039, 0.4814, 0.7525], ["N", 0.4707, 0.1073, 0.9035], ["Hf", 0.1686, 0.481, 0.818], ["O", 0.8003, 0.4491, 0.7722], ["O", 0.6281, 0.1899, 0.8104], ["O", 0.4758, 0.7385, 0.8702], ["O", 0.3371, 0.7035, 0.9564], ["N", 0.4917, 0.3124, 0.7795]]}, "definitions": "The barrier for holes is the channel's valence edge less the insulator's, and that for electrons is the insulator's conduction edge less the channel's. By our own rule, the glass's valence edge passes over one filled level for every 20 anions, which in oxides usually puts it 0.2 to 0.7 eV under the highest, and with nitrogen can put it further. Its conduction edge passes over up to as many empty levels that are spread over fewer than ten atoms.", "run_times": ["r²SCAN and HSE06 on the channel's crystal (4 atoms): 11 s on 16 vCPUs (Intel Xeon).", "melt, quench and vibrations of the glass with PET-MAD, 6 runs (114 atoms): 3,104 to 4,281 s each on 4 vCPUs (AMD EPYC).", "r²SCAN relaxation of the glass in the DFT code, 6 runs (114 atoms): 205 to 747 s each on 16 vCPUs (Intel Xeon).", "levels of the glass in the DFT code, once with HSE06 and twice with dielectric-dependent PBE0, 6 runs (114 atoms): 409 to 640 s each on 16 vCPUs (AMD EPYC).", "melt and quench of the insulator on the channel with PET-MAD, 10 runs (295 atoms): 1,463 to 2,541 s each on 16 vCPUs (AMD EPYC).", "r²SCAN relaxation of the stack in the DFT code, 10 runs (385 atoms): 346 to 1,913 s each on 16 vCPUs (AMD EPYC, Intel Xeon)."]}